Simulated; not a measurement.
{"formula": "MgGa2O4", "space_group": "Imma", "property": "point defect", "of": {"defect": "O vacancy", "site": ["O", "8i", 0.2359, 0.25, 0.0003]}, "method": {"name": "HSE06 supercell at one k-point, with the atoms held where r²SCAN left them after a search in PBEsol, and corrected for its size", "program": "VASP 6.6.1, with our DFT code for the band gap and the permittivities, and pydefect 0.10.1 for the correction", "known_error": "Seven anion vacancies' levels were 0.5 eV from measured ones on average."}, "notes": ["The remaining notes are on the crystal's structure and ground state.", "The gap in r²SCAN is typically 20 to 30% too narrow, by our tests."], "caution": "Some of these results are doubtful; see the notes after them.", "structure": {"cell": {"a": 5.814, "b": 5.898, "c": 8.241}, "sites": [["Mg", "4c", 0.25, 0.25, 0.25], ["Ga", "4a", 0, 0, 0], ["Ga", "4e", 0, 0.25, 0.6347], ["O", "8h", 0, 0.009, 0.2375], ["O", "8i", 0.2359, 0.25, 0.0003]], "relaxed_in": "r²SCAN", "starting_structure": "a calculated one from the Materials Project"}, "values": {"host_band_gap_eV": 4.55, "stable_charges": [2, 0], "further_charges_may_be_stable": true, "transition_levels": [{"charges": "+2/0", "above_valence_band_eV": 3.01, "below_conduction_band_eV": 1.54}]}, "ground_state": {"method": "r²SCAN", "program": "our DFT code", "energy_above_hull_meV_per_atom": 6, "magnetic_order": "none"}, "notes_on_the_results": {"notes": ["Charges from +2 to 0 were calculated, in a supercell of 84 atoms whose images lie 10.1 Å apart. There, at one mean-value k-point, away from Γ, VASP relaxed seven defect structures with PBEsol, and then, with r²SCAN, the best at each charge that the defect held. A relaxation stops, often at its first step in the second functional, once it is predicted to gain under 4 meV more in the first or 8 meV in the second, and that gain is counted. One that runs out of steps may have up to 50 meV left. The size correction (after Kumagai and Oba) uses a static permittivity of 9.1 to 10.5 by axis. Of two sites it is on the one that is lowest at a charge of +2, by 0.15 eV in PBEsol. Its other charges were started only there, and on another site its levels may differ.", "VASP then ran HSE06 on three of the defect's structures and on the perfect cell, with the atoms held. Those are the states that were stable in r²SCAN or might become so, and the hybrid hasn't tested any other charge. The valence-band top is the perfect cell's highest level, moved by r²SCAN's step from its k-point to the true top, and the gap of 4.5 eV is HSE06's by our DFT code.", "As the Fermi level rises through the gap, the defect's charge goes from +2 to 0. (+2/0) lies 3.01 eV above the valence-band top and 1.54 eV below the conduction-band bottom. It takes more than one electron at once, but there the charge +1 lies 0.01 eV higher, so near that a negative U isn't shown. No negative state was found to be stable in the gap.", "Counting from the valence-band top, the study from r²SCAN's energies, in the same gap, has (+2/+1) at 2.89 eV; (+1/0) at 2.97 eV.", "At a charge of +2, its 3 nearest Ga (at first 1.90 to 2.01 Å away) move by 0.2 to 0.7 Å outwards, and its nearest Mg (at first 2.06 Å away) moves about 0.15 Å outwards. At a charge of 0, its 3 nearest Ga (at first 1.90 to 2.01 Å away) move by up to 0.2 Å inwards, and its nearest Mg (at first 2.06 Å away) moves about 0.05 Å outwards.", "No run was made at a negative charge, since the search stops where PBEsol shows no level of the defect's own for more electrons, so such a state isn't ruled out.", "HSE06 often makes so wide a gap too narrow, by a few tenths of an eV or, in the widest, by over 2 eV, so levels may lie further from one edge or both than is given, and one just inside the true gap may be missed.", "The remaining notes are on the crystal's structure and ground state.", "The crystal lies 6 meV per atom above another structure of this formula, one from OQMD in space group P4_122."]}, "run_times": {"this_property": ["Our DFT code, r²SCAN single point (14 atoms, 4×4×4 k-mesh): 5 s on 4 vCPUs (Intel Xeon 6975P-C).", "Our DFT code, HSE06 single point with band energies (14 atoms, 48 k-points, bands at 1 k-point): 23 s on 16 vCPUs (AMD EPYC).", "Our DFT code, r²SCAN single point with band energies (14 atoms, 5×5×5 k-mesh, bands at 4 k-points): 8 s on 4 vCPUs (AMD EPYC).", "Our DFT code, r²SCAN DFPT Γ-point phonons, permittivity and Born charges with their ground state (14 atoms, 4×4×4 k-mesh, further k-points of its own for the field's response): 25 s on 16 vCPUs (AMD EPYC).", "pydefect, finite-size charge corrections, 9 runs: 2 to 3 s each on 4 vCPUs, summing to 19 s.", "Its runs, timed or not, include those on the perfect crystal, and the semilocal search for the defect's structures."]}}